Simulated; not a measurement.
{"series": "Permittivity and gap: rock-salt MO with 4 Ba for M in 16 formula units, with its cations in a quasi-random order, stress-free", "what_changes": "M", "about": "These values are gathered from the members' own records, and the series may have further members that aren't given here. A pair of members is compared in the methods that have both. The methods disagree on it if two put it in opposite orders, each by more than any stated margin, and it's otherwise too close to tell if one is within that margin. Signs are counted likewise. A percentage is null where the mean size is within the margin. Agreement between methods doesn't show that they're right.", "quantities": [{"quantity": "1000 over the mean static permittivity", "methods_and_checks": [{"for": ["Ca", "Sr"], "about": "DFT in VASP at 0 K, in small ordered cells, from structures that the learned potential PET-MAD proposed. Each functional has its own relaxations. Of the checks against measurements that bear on such cells, r²SCAN+rVV10 passed 2 and missed 1, as the members' records say. It missed the check of changes with doping and alloying. A doped cell is one arrangement in one shape of cell, either of which can decide the sign of a change."}, {"for": ["Mg"], "about": "DFT in VASP at 0 K, in small ordered cells, from structures that the learned potential PET-MAD proposed. Each functional has its own relaxations. Of the checks against measurements that bear on such cells, r²SCAN+rVV10 passed 2 and missed 1, as the members' records say. It missed the check of changes with doping and alloying. A doped cell is one arrangement in one shape of cell, either of which can decide the sign of a change. Measured films of about Mg₁₃Be₃O₁₆ have a permittivity of 18 (Lee and others), nearly twice MgO's, which this method misses: r²SCAN+rVV10 gives about 9.6, against MgO's 9.5."}], "members": [{"member": "Ca", "note": "As the cell repeats, its added Ba atoms form endless rows of sites under 4 Å apart. By formal charges, its ions' shifts give a polarisation in µC/cm² of 9.4 in r²SCAN+rVV10, 11.4 in PBEsol and 12.8 in the LDA.", "r²SCAN+rVV10": 42.1, "PBEsol": 38.8, "LDA": 43.8}, {"member": "Mg", "note": "As the cell repeats, its added Ba atoms form endless rows of sites under 4 Å apart. By formal charges, its ions' shifts give a polarisation in µC/cm² of 29.3 in r²SCAN+rVV10, 28.2 in PBEsol and 44.1 in the LDA. The rock-salt cell is at the edge of what counts as that phase, since in the LDA its bonds or its shape have changed by more than the search itself allowed. The rock-salt cell ends in another form in the LDA than in r²SCAN+rVV10 and PBEsol, so their values are for different structures, in which some distances differ by about 0.5 Å or more, even at one volume. Its own record lists a doubt.", "r²SCAN+rVV10": 73.9, "PBEsol": 66.0, "LDA": 43.4}, {"member": "Sr", "note": "As the cell repeats, its added Ba atoms form endless rows of sites under 4 Å apart.", "r²SCAN+rVV10": 40.8, "PBEsol": 32.4, "LDA": 33.6}], "agreement": {"margin": 0.5, "all methods": {"on_each_member's_sign": {"agree": 3, "disagree": 0}, "on_each_pair's_order": {"agree": 2, "disagree": 0, "too_close_to_tell": 1}}, "PBEsol against r²SCAN+rVV10": {"on_each_member's_sign": {"agree": 3, "disagree": 0}, "on_each_pair's_order": {"agree": 3, "disagree": 0}, "mean_difference": -6.53, "mean_absolute_difference_as_percent_of_the_mean_size": 12.5, "mean_absolute_difference_in_changes_between_members_as_percent_of_their_mean_size": 15.4}, "LDA against r²SCAN+rVV10": {"on_each_member's_sign": {"agree": 3, "disagree": 0}, "on_each_pair's_order": {"agree": 2, "disagree": 0, "too_close_to_tell": 1}, "mean_difference": -12.0, "mean_absolute_difference_as_percent_of_the_mean_size": 25.1, "mean_absolute_difference_in_changes_between_members_as_percent_of_their_mean_size": 97.3}}}, {"quantity": "the permittivity between fields of ±1 MV/cm along the most polarisable axis", "methods_and_checks": ["DFT in VASP at 0 K, in small ordered cells, from structures that the learned potential PET-MAD proposed. Each functional has its own relaxations. For such cells it has no check against measurements. A doped cell is one arrangement in one shape of cell, either of which can decide the sign of a change."], "members": [{"member": "Ca", "note": "As the cell repeats, its added Ba atoms form endless rows of sites under 4 Å apart.", "r²SCAN+rVV10": 24.9, "PBEsol": 27.2, "LDA": 23.7}, {"member": "Mg", "note": "As the cell repeats, its added Ba atoms form endless rows of sites under 4 Å apart. The rock-salt cell is at the edge of what counts as that phase, since in the LDA its bonds or its shape have changed by more than the search itself allowed. The rock-salt cell ends in another form in the LDA than in r²SCAN+rVV10 and PBEsol, so their values are for different structures, in which some distances differ by about 0.5 Å or more, even at one volume. Its own record lists a doubt.", "r²SCAN+rVV10": 14.1, "PBEsol": 18.2, "LDA": 26.6}, {"member": "Sr", "note": "As the cell repeats, its added Ba atoms form endless rows of sites under 4 Å apart.", "r²SCAN+rVV10": 25.3, "PBEsol": 32.4, "LDA": 31.7}], "agreement": {"margin": 0.8, "all methods": {"on_each_member's_sign": {"agree": 3, "disagree": 0}, "on_each_pair's_order": {"agree": 1, "disagree": 1, "too_close_to_tell": 1}}, "PBEsol against r²SCAN+rVV10": {"on_each_member's_sign": {"agree": 3, "disagree": 0}, "on_each_pair's_order": {"agree": 2, "disagree": 0, "too_close_to_tell": 1}, "mean_difference": 4.5, "mean_absolute_difference_as_percent_of_the_mean_size": 21.0, "mean_absolute_difference_in_changes_between_members_as_percent_of_their_mean_size": 42.9}, "LDA against r²SCAN+rVV10": {"on_each_member's_sign": {"agree": 3, "disagree": 0}, "on_each_pair's_order": {"agree": 1, "disagree": 1, "too_close_to_tell": 1}, "mean_difference": 5.9, "mean_absolute_difference_as_percent_of_the_mean_size": 31.3, "mean_absolute_difference_in_changes_between_members_as_percent_of_their_mean_size": 122.3}}}, {"quantity": "the gap, in eV", "methods_and_checks": ["DFT in VASP at 0 K, in small ordered cells, from structures that the learned potential PET-MAD proposed. Each functional has its own relaxations, but for the hybrids and any G₀W₀, which are on the r²SCAN+rVV10 structures. Of the checks against measurements that bear on such cells, HSE06 passed 1 and missed none, as the members' records say. A doped cell is one arrangement in one shape of cell, either of which can decide the sign of a change."], "members": [{"member": "Ca", "note": "As the cell repeats, its added Ba atoms form endless rows of sites under 4 Å apart.", "r²SCAN+rVV10": 3.2, "PBEsol": 2.73, "LDA": 2.67, "HSE06": 4.28, "dielectric-dependent hybrid": 4.98}, {"member": "Mg", "note": "As the cell repeats, its added Ba atoms form endless rows of sites under 4 Å apart. The rock-salt cell is at the edge of what counts as that phase, since in the LDA its bonds or its shape have changed by more than the search itself allowed. The rock-salt cell ends in another form in the LDA than in r²SCAN+rVV10 and PBEsol, so their values are for different structures, in which some distances differ by about 0.5 Å or more, even at one volume. Its own record lists a doubt.", "r²SCAN+rVV10": 3.43, "PBEsol": 2.75, "LDA": 3.14, "HSE06": 4.4, "dielectric-dependent hybrid": 5.3}, {"member": "Sr", "note": "As the cell repeats, its added Ba atoms form endless rows of sites under 4 Å apart.", "r²SCAN+rVV10": 2.89, "PBEsol": 2.38, "LDA": 2.22, "HSE06": 3.97, "dielectric-dependent hybrid": 4.7}], "agreement": {"margin": 0.02, "all methods": {"on_each_member's_sign": {"agree": 3, "disagree": 0}, "on_each_pair's_order": {"agree": 2, "disagree": 0, "too_close_to_tell": 1}}, "PBEsol against r²SCAN+rVV10": {"on_each_member's_sign": {"agree": 3, "disagree": 0}, "on_each_pair's_order": {"agree": 2, "disagree": 0, "too_close_to_tell": 1}, "mean_difference": -0.553, "mean_absolute_difference_as_percent_of_the_mean_size": 17.4, "mean_absolute_difference_in_changes_between_members_as_percent_of_their_mean_size": 38.9}, "LDA against r²SCAN+rVV10": {"on_each_member's_sign": {"agree": 3, "disagree": 0}, "on_each_pair's_order": {"agree": 3, "disagree": 0}, "mean_difference": -0.497, "mean_absolute_difference_as_percent_of_the_mean_size": 15.7, "mean_absolute_difference_in_changes_between_members_as_percent_of_their_mean_size": 70.4}, "HSE06 against r²SCAN+rVV10": {"on_each_member's_sign": {"agree": 3, "disagree": 0}, "on_each_pair's_order": {"agree": 3, "disagree": 0}, "mean_difference": 1.04, "mean_absolute_difference_as_percent_of_the_mean_size": 32.9, "mean_absolute_difference_in_changes_between_members_as_percent_of_their_mean_size": 20.4}, "dielectric-dependent hybrid against r²SCAN+rVV10": {"on_each_member's_sign": {"agree": 3, "disagree": 0}, "on_each_pair's_order": {"agree": 3, "disagree": 0}, "mean_difference": 1.82, "mean_absolute_difference_as_percent_of_the_mean_size": 57.4, "mean_absolute_difference_in_changes_between_members_as_percent_of_their_mean_size": 16.7}}}]}